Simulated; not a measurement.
{"formula": "V2O3(SeO3)2", "space_group": "P2_1/c", "property": "point defect", "of": {"defect": "Nb on V's site", "site": ["V", "4e", 0.388, 0.1286, 0.6313]}, "method": {"name": "HSE06 supercell at one k-point, with the atoms held where r²SCAN+rVV10 left them after a search in PBEsol, and corrected for its size", "program": "VASP 6.6.1, with our DFT code for the band gap and the permittivities, and pydefect 0.10.1 for the correction", "known_error": "This sort of defect wasn't checked systematically, but donors' levels deeper than 0.1 eV were 0.3 eV from measured ones on average, and anion vacancies' 0.5 eV; it binds localised holes less deeply than our study in r²SCAN, by up to 2 eV in the widest gaps."}, "notes": ["Charges from +4 to −2 were calculated, in a supercell of 104 atoms whose images lie 9.9 Å apart. There, at one mean-value k-point, away from Γ, VASP relaxed 24 defect structures with PBEsol, and then, with r²SCAN+rVV10, the best at each charge that the defect held. A relaxation stops, often at its first step in the second functional, once it is predicted to gain under 4 meV more in the first or 8 meV in the second, and that gain is counted. One that runs out of steps may have up to 50 meV left. The size correction (after Kumagai and Oba) uses a static permittivity of 5 to 26 by axis. Of two sites it is on the one that is lowest at a charge of 0, by 0.10 eV in PBEsol. Its other charges were started only there, and on another site its levels may differ.", "VASP then ran HSE06 on four of the defect's structures and on the perfect cell, with the atoms held. Those are the states that were stable in r²SCAN or might become so, with any other spin that lay lowest in PBEsol but that neither of the two could hold, and the hybrid hasn't tested any other charge. The valence-band top is the perfect cell's highest level, moved by r²SCAN's step from its k-point to the true top, and the gap of 3.3 eV is HSE06's by our DFT code.", "An electron that might trap itself beside it wasn't sought.", "The remaining notes are on the crystal's structure and ground state.", "In our tests on thirteen oxides of pentavalent V, the gap in r²SCAN was from 13% narrower than the measured one to 30% wider, and more often wider."], "caution": "Some of these results are doubtful; see the notes after them.", "values": {"stable_charges": null, "transition_levels": null}, "structure": {"cell": {"a": 7.046, "b": 7.008, "c": 13.91, "beta": 101.2}, "sites": [["V", "4e", 0.0385, 0.1688, 0.4253], ["V", "4e", 0.388, 0.1286, 0.6313], ["Se", "4e", 0.0435, 0.72, 0.3581], ["Se", "4e", 0.4016, 0.6787, 0.6266], ["O", "4e", 0.0643, 0.537, 0.8412], ["O", "4e", 0.0918, 0.6967, 0.4829], ["O", "4e", 0.1708, 0.1707, 0.8932], ["O", "4e", 0.1864, 0.0618, 0.5305], ["O", "4e", 0.2023, 0.7355, 0.1656], ["O", "4e", 0.2025, 0.1924, 0.1654], ["O", "4e", 0.4672, 0.0974, 0.766], ["O", "4e", 0.4717, 0.7281, 0.4073], ["O", "4e", 0.4924, 0.1029, 0.3867]], "relaxed_in": "r²SCAN+rVV10", "starting_structure": "a calculated one from the Materials Project"}, "ground_state": {"method": "r²SCAN+rVV10", "program": "our DFT code", "energy_above_hull_meV_per_atom": 0, "magnetic_order": "none"}, "notes_on_the_results": {"notes": ["Its levels in HSE06 aren't settled, since the study in r²SCAN, with self-interaction taken out, traps a hole on it, and the hybrid binds it less than that study does, and by under 0.6 eV if at all, on a structure from that study.", "Counting from the valence-band top, the study from r²SCAN+rVV10's energies, in the same gap, has (+3/+1) at 0.30 eV; (+1/0) at 0.56 eV. That study's energy at a charge of +1 isn't plain r²SCAN's, whose self-interaction tends to spread a carrier. The trapped hole's energy is taken from its orbital, as calculated in the same structure without that carrier. Not all of that study's levels are settled.", "These further numbers aren't settled. By HSE06's own states, at +3, +2, +1 and 0, the metastable (+1/0) lies 0.09 eV above the valence-band top, and (+3/0) lies 0.44 eV above the valence-band top.", "The remaining notes are on the crystal's structure and ground state.", "Learned potentials relaxed some other structures of this formula and put them higher, and DFT didn't calculate them, so one may still be lower."]}, "run_times": {"this_property": ["Our DFT code, r²SCAN single point, 2 runs (52 atoms): 10 s (18 k-points) and 24 s (72 k-points) on 16 vCPUs (AMD EPYC).", "Our DFT code, r²SCAN single point with band energies, 3 runs (52 atoms): from 13 s (18 k-points, bands at 5 k-points) to 37 s (18 k-points, bands at 66 k-points) on 16 vCPUs (AMD EPYC), summing to 64 s.", "Our DFT code, HSE06 single point (52 atoms, 18 k-points): 4.8 min on 32 vCPUs (AMD EPYC).", "Our DFT code, r²SCAN DFPT Γ-point phonons, permittivity and Born charges with their ground state (52 atoms, 24 k-points, further k-points of its own for the field's response): 5.8 min on 16 vCPUs (AMD EPYC).", "pydefect, finite-size charge corrections, 32 runs: 2 to 8 s each on 4 vCPUs (AMD EPYC), summing to 1.9 min.", "Its runs, timed or not, include those on the perfect crystal, and the semilocal search for the defect's structures."]}}